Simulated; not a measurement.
{"formula": "Ba2YNbO6", "space_group": "Pn-3", "property": "phonon spectrum", "method": {"name": "harmonic phonons by finite displacements in r²SCAN", "program": "Our DFT code for the forces and phonopy 4.13 for the interpolation, with our own scripts for the force constants and sums", "known_error": "In our tests of r²SCAN, 11 of 136 crystals with a measured structure had an imaginary mode, and in 7 crystals whose lowest mode was at 20i to 73i cm⁻¹, VASP's lay within 9 cm⁻¹ of it."}, "notes": ["The force constants are from frozen waves at 4 distinct wavevectors, on a superlattice that is at least 16 Å across.", "The LO–TO splitting is from Born charges and ε∞ found by perturbation theory in our DFT code with r²SCAN.", "The zone's boundary is listed only where a wave doubles the cell.", "The dispersion's lines are in the reciprocal axes of the conventional cell, and run from Γ up to the wave that doubles the primitive cell. A point with * is interpolated, which is least sure for the lowest branches, and can make a real mode imaginary. At ζ = 0 the longitudinal modes have their shift for that direction. Only the lowest and the highest modes are listed, and … stands for the rest.", "A negative frequency is an imaginary one.", "The remaining notes are on the crystal's structure and ground state.", "In a wide-gap oxide of Ti, V, Nb, Ta, Mo or W, the gap in r²SCAN is typically 0 to 15% below the measured edge of absorption, by our tests."], "caution": "Some of these results are doubtful; see the notes after them.", "values": {"has_imaginary_modes": true, "most_imaginary_frequency_cm-1": -76, "most_imaginary_at": "Γ", "highest_frequency_cm-1": 807, "optical_frequencies_at_gamma_cm-1": [-76, -76, -76, -6, -6, 29, 69, 69, 69, 70, 70, 70, 74, 74, 74, 74, 74, 74, 75, 75, 75, 91, 91, 91, 93, 93, 93, 111, 111, 111, 111, 111, 111, 128, 128, 128, 138, 138, 138, 179, 179, 179, 194, 194, 194, 196, 196, 196, 199, 199, 199, 200, 200, 200, 200, 200, 200, 201, 201, 201, 201, 201, 201, 211, 213, 213, 219, 219, 222, 307, 307, 307, 323, 323, 323, 323, 323, 323, 347, 347, 347, 347, 347, 347, 373, 373, 373, 409, 410, 410, 422, 423, 423, 506, 506, 506, 506, 506, 506, 510, 510, 510, 519, 519, 519, 546, 546, 553, 553, 553, 707, 707, 707, 787, 787, 787, 807], "frequencies_at_zone_boundary_cm-1": {"X": [-52, -52, 53, 53, 53, 53, 73, 73, 73, 73, 74, 74, 74, 74, 80, 80, 80, 80, 82, 82, 85, 85, 93, 93, 99, 99, 102, 102, 103, 103, 108, 108, 109, 109, 113, 113, 115, 115, 130, 130, 130, 130, 163, 163, 176, 176, 180, 180, 194, 194, 195, 195, 199, 199, 200, 200, 207, 207, 209, 209, 210, 210, 211, 211, 222, 222, 223, 223, 226, 226, 253, 253, 313, 313, 313, 313, 319, 319, 323, 323, 334, 334, 334, 334, 361, 361, 361, 361, 392, 392, 404, 404, 416, 416, 416, 416, 507, 507, 507, 507, 513, 513, 513, 513, 534, 534, 535, 535, 547, 547, 549, 549, 712, 712, 721, 721, 781, 781, 797, 797], "M": [64, 64, 64, 64, 66, 66, 66, 66, 73, 73, 73, 73, 80, 80, 80, 80, 84, 84, 84, 84, 90, 90, 93, 93, 96, 96, 101, 101, 109, 109, 110, 110, 119, 119, 121, 121, 124, 124, 124, 124, 135, 135, 136, 136, 173, 173, 174, 174, 178, 178, 179, 179, 214, 214, 215, 215, 219, 219, 219, 219, 222, 222, 222, 222, 225, 225, 225, 225, 251, 251, 251, 251, 300, 300, 300, 300, 314, 314, 315, 315, 343, 343, 343, 343, 350, 350, 350, 350, 404, 404, 404, 404, 406, 406, 407, 407, 510, 510, 510, 510, 524, 524, 524, 524, 543, 543, 543, 543, 544, 544, 544, 544, 728, 728, 728, 728, 787, 787, 787, 787], "R": [71, 71, 71, 73, 73, 74, 74, 74, 74, 74, 74, 76, 76, 76, 76, 76, 77, 78, 78, 78, 82, 88, 88, 88, 98, 98, 98, 105, 112, 112, 112, 114, 114, 118, 118, 118, 131, 131, 131, 134, 134, 137, 137, 137, 147, 147, 147, 148, 205, 205, 205, 205, 220, 220, 220, 221, 221, 221, 221, 221, 222, 224, 224, 224, 240, 240, 240, 240, 240, 242, 242, 242, 306, 306, 306, 307, 307, 307, 307, 307, 343, 343, 343, 344, 344, 344, 344, 344, 399, 400, 400, 400, 404, 404, 404, 404, 525, 525, 525, 525, 525, 525, 525, 525, 542, 542, 542, 542, 542, 543, 543, 543, 741, 741, 741, 741, 783, 783, 783, 783]}, "dispersion_cm-1": {"(ζ, 0, 0)": {"ζ = 0": [-76, -76, -76, -6, -6, 0, 0, 0, 29, 69, 69, 69, 70, 70, 70, 74, 74, 74, 74, 74, 74, 75, 75, 75, 91, 91, 93, 93, 93, 111, 111, 111, 111, 111, 111, "…", 553, 553, 553, 704, 707, 707, 707, 787, 787, 787, 807], "ζ = 1/4*": [-70, -40, -40, -25, 32, 32, 56, 61, 64, 68, 68, 71, 72, 72, 72, 74, 74, "…", 710, 713, 713, 785, 785, 790, 804], "ζ = 1/2": [-52, -52, 53, 53, 53, 53, 73, 73, 73, 73, 74, 74, 74, 74, 80, 80, 80, 80, 82, 82, 85, 85, 93, 93, 99, 99, 102, 102, 103, 103, "…", 549, 549, 712, 712, 721, 721, 781, 781, 797, 797]}, "(ζ, ζ, 0)": {"ζ = 0": [-76, -76, -76, -6, -6, 0, 0, 0, 29, 69, 69, 69, 70, 70, 70, 74, 74, 74, 74, 74, 74, 75, 75, 75, 91, 91, 93, 93, 93, 111, 111, 111, 111, 111, 111, "…", 553, 553, 553, 704, 707, 707, 707, 787, 787, 787, 807], "ζ = 1/4*": [-46, 14, 37, 44, 45, 53, 54, 69, 69, 70, 70, 70, 72, 72, 72, 73, 75, 75, "…", 719, 784, 787, 787, 802], "ζ = 1/2": [64, 64, 64, 64, 66, 66, 66, 66, 73, 73, 73, 73, 80, 80, 80, 80, 84, 84, 84, 84, 90, 90, 93, 93, 96, 96, 101, 101, 109, 109, "…", 524, 524, 524, 524, 543, 543, 543, 543, 544, 544, 544, 544, 728, 728, 728, 728, 787, 787, 787, 787]}, "(ζ, ζ, ζ)": {"ζ = 0": [-76, -76, -76, -6, -6, 0, 0, 0, 29, 69, 69, 69, 70, 70, 70, 74, 74, 74, 74, 74, 74, 75, 75, 75, 91, 91, 93, 93, 93, 111, 111, 111, 111, 111, 111, "…", 553, 553, 553, 704, 707, 707, 707, 787, 787, 787, 807], "ζ = 1/4*": [10, 50, 50, 57, 57, 69, 69, 69, 70, 70, 71, 72, 72, 72, 73, 74, 74, 75, 75, 76, 79, 80, 80, "…", 723, 723, 723, 785, 786, 786, 800], "ζ = 1/2": [71, 71, 71, 73, 73, 74, 74, 74, 74, 74, 74, 76, 76, 76, 76, 76, 77, 78, 78, 78, 82, 88, 88, 88, 98, 98, 98, 105, 112, 112, 112, 114, 114, 118, 118, 118, "…", 542, 542, 542, 542, 542, 543, 543, 543, 741, 741, 741, 741, 783, 783, 783, 783]}}, "density_of_states": {"bin_width_cm-1": 50, "percent_of_modes": [1, 21, 12, 10, 13, 2, 10, 4, 5, 0, 13, 1, 0, 0, 3, 3, 0], "percent_imaginary": 0.8}, "mean_frequency_cm-1": null, "zero_point_energy_meV_per_atom": null, "vibrational_entropy_J_per_K_mol_atoms": null, "isochoric_heat_capacity_J_per_K_mol_atoms": null}, "structure": {"origin_choice": 2, "cell": {"a": 8.46}, "sites": [["Ba", "2a", 0.25, 0.25, 0.25], ["Ba", "6d", 0.25, 0.75, 0.75], ["Y", "4b", 0, 0, 0], ["Nb", "4c", 0.5, 0.5, 0.5], ["O", "24h", 0.0038, 0.5039, 0.7642]], "relaxed_in": "r²SCAN", "starting_structure": "a calculated one from the Materials Project"}, "measured": ["The measured heat capacity is 20.49 J/(K·mol of atoms), at 300 K, by differential scanning calorimetry (Solodovnikov et al., Ceramics International, 2026).", "The measured highest Raman-active phonon that isn't an LO mode is about 806 cm⁻¹, by Raman scattering, on a polycrystal (Solodovnikov et al., Ceramics International, 2026).", "A measured heat capacity is at constant pressure, and so tends to lie above one at constant volume. It also includes any share of the spins and of the conduction electrons.", "A measured frequency includes anharmonicity, which a harmonic one leaves out, and a mode that the measurement doesn't see can lie higher."], "ground_state": {"method": "r²SCAN", "program": "our DFT code", "energy_above_hull_meV_per_atom": 0, "magnetic_order": "none"}, "notes_on_the_results": {"notes": ["There are imaginary modes at 2 of the 4 wavevectors that were calculated. The lowest calculated mode is 76i cm⁻¹ at Γ. It has 100% of its kinetic energy on O. O moves furthest. So the crystal would distort at 0 K, unless zero-point motion prevents it. Heat can make such a structure stable, which harmonic phonons can't show.", "The optical frequencies at Γ are without the shift of the longitudinal modes, which takes none above the highest.", "The sums over the modes don't count as values, since they need every mode to be real. With every imaginary mode, which is 0.8% of all, taken as a real one of the same size, the sums over the zone give a mean frequency of 275 cm⁻¹, a zero-point energy of 51.1 meV per atom, and at 298 K an entropy of 27.3 and a heat capacity of 20.8 J/(K·mol of atoms). The lowest gap in the spectrum runs from 423 to 506 cm⁻¹.", "The remaining notes are on the crystal's structure and ground state.", "The crystal's structure is within 0.1 Å of space group Fm-3m."]}, "run_times": {"this_property": ["Our DFT code, r²SCAN single point (40 atoms, 16 k-points): 23 s on 4 vCPUs (Intel Xeon).", "Our DFT code, r²SCAN single point, 51 runs: from 9 s (40 atoms, 16 k-points) to 45 s (80 atoms, 8 k-points) on 16 vCPUs, summing to 20 min.", "Our DFT code, r²SCAN DFPT permittivity and Born charges with their ground state (40 atoms, 3×3×3 k-mesh, further k-points of its own for the field's response): 32 s on 16 vCPUs (Intel Xeon).", "phonopy, phonon spectrum and thermal properties from given force constants (40 atoms): 12 s on 4 vCPUs (Intel Xeon).", "phonopy, phonon density of states from given force constants (40 atoms): 2 s on 4 vCPUs (Intel Xeon).", "phonopy, phonon dispersion from given force constants (40 atoms): 2 s on 4 vCPUs (Intel Xeon).", "Together these used 5.6 vCPU-hours."]}}